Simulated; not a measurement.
{"formula": "YRhBC", "space_group": "P4/nmm", "property": "Bader charges", "method": {"name": "r²SCAN, with Bader's analysis of the density", "program": "our DFT code", "known_error": "In our tests on over 100 crystals, our DFT code's and VASP's mean charges of an element differed by 0.01 e in the median, and by about 0.3 e at most, in perchlorates, where our DFT code's match a calculation with all the electrons."}, "notes": ["A Bader charge is not an oxidation state: in a salt it's usually smaller, and in an alloy it also counts how the atoms share the space.", "Our own script averages the atoms' charges, and gives any maximum of the density on a bond between two like atoms of a non-metal or metalloid to those atoms.", "Electrons between the atoms, as in an electride, count as an atom's unless the density has a maximum there."], "values": {"mean_charges_e": {"Y": 1.91, "Rh": -0.43, "B": 0.76, "C": -2.25}, "mean_basin_volumes_Å3": {"Y": 13.6, "Rh": 16.2, "B": 5.7, "C": 17.4}}, "structure": {"origin_choice": 2, "cell": {"a": 3.695, "c": 7.752}, "sites": [["Y", "2c", 0.25, 0.25, 0.338], ["Rh", "2a", 0.75, 0.25, 0], ["B", "2c", 0.25, 0.25, 0.8407], ["C", "2c", 0.25, 0.25, 0.6484]], "relaxed_in": "r²SCAN", "starting_structure": "a calculated one from the Alexandria database"}, "ground_state": {"method": "r²SCAN", "program": "our DFT code", "energy_above_hull_meV_per_atom": 33, "magnetic_order": "none"}, "run_times": {"this_property": ["Our DFT code, r²SCAN single point with Bader charges (8 atoms, 800 k-points): 19 s on 4 vCPUs (Intel Xeon)."]}}